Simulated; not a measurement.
{"formula": "C4H3KN2O4", "space_group": "C2/c", "property": "electric field gradients and quadrupole couplings", "method": {"name": "r²SCAN+rVV10", "program": "dft", "known_error": "In our tests on 74 crystals, 83 quadrupole couplings of various elements lay typically 10% from the measured ones, and within 25% four times in five, though small ones can be far off."}, "notes": ["The gradients are for atoms at rest. Vzz is the tensor's principal value of largest size. A coupling is the size of eQVzz/h, for the isotope's tabulated quadrupole moment Q (Stone, IAEA, INDC(NDS)-0833, 2021). A site's number counts its element's sites in the structure's order.", "Our tests had no ²H, and no ¹⁴N in a molecule. Where water or a CH₃, NH₃ or NH₄ group turns, a measured coupling is an average, and can be far smaller.", "The remaining notes are on the crystal's structure and ground state.", "The gap in r²SCAN+rVV10 is typically 20 to 30% too narrow, by our tests."], "caution": "Some of these results are doubtful; see the notes after them.", "values": {"sites": {"K": {"Vzz_1e21_V_per_m2": -1.72, "asymmetry": 0.86, "isotope": "39K", "quadrupole_coupling_size_MHz": 2.5, "highest_NQR_line_MHz": 1.4}, "C1": {"Vzz_1e21_V_per_m2": 2.98, "asymmetry": 0.37}, "C2": {"Vzz_1e21_V_per_m2": 4.51, "asymmetry": 0.31}, "C3": {"Vzz_1e21_V_per_m2": 0.88, "asymmetry": 0.76}, "C4": {"Vzz_1e21_V_per_m2": -3.32, "asymmetry": 0.2}, "O1": {"Vzz_1e21_V_per_m2": -17.4, "asymmetry": 0.02, "isotope": "17O", "quadrupole_coupling_size_MHz": 10.8, "highest_NQR_line_MHz": 3.23}, "O2": {"Vzz_1e21_V_per_m2": 24.5, "asymmetry": 0.52, "isotope": "17O", "quadrupole_coupling_size_MHz": 15.2, "highest_NQR_line_MHz": 4.34}, "O3": {"Vzz_1e21_V_per_m2": 18.2, "asymmetry": 0.5, "isotope": "17O", "quadrupole_coupling_size_MHz": 11.3, "highest_NQR_line_MHz": 3.24}, "O4": {"Vzz_1e21_V_per_m2": -11.9, "asymmetry": 0.66, "isotope": "17O", "quadrupole_coupling_size_MHz": 7.38, "highest_NQR_line_MHz": 2.07}, "N1": {"Vzz_1e21_V_per_m2": 2.3, "asymmetry": 0.57, "Vzz_axis": "at 18° to its shortest bond (to O)", "isotope": "14N", "quadrupole_coupling_size_MHz": 1.14, "highest_NQR_line_MHz": 1.01}, "N2": {"Vzz_1e21_V_per_m2": 11.3, "asymmetry": 0.18, "Vzz_axis": "at 50° to its shortest bond (to N)", "isotope": "14N", "quadrupole_coupling_size_MHz": 5.61, "highest_NQR_line_MHz": 4.45}, "H1": {"Vzz_1e21_V_per_m2": 2.76, "asymmetry": 0.04, "isotope": "2H", "quadrupole_coupling_size_MHz": 0.191, "highest_NQR_line_MHz": 0.145}, "H2": {"Vzz_1e21_V_per_m2": 2.81, "asymmetry": 0.04, "isotope": "2H", "quadrupole_coupling_size_MHz": 0.194, "highest_NQR_line_MHz": 0.148}, "H3": {"Vzz_1e21_V_per_m2": 2.73, "asymmetry": 0.03, "isotope": "2H", "quadrupole_coupling_size_MHz": 0.189, "highest_NQR_line_MHz": 0.143}}}, "structure": {"cell": {"a": 8.478, "b": 13.362, "c": 11.127, "beta": 99.66}, "sites": [["K", "8f", 0.1379, 0.0931, 0.4389], ["C", "8f", 0.1326, 0.2793, 0.8717], ["C", "8f", 0.1696, 0.1746, 0.8638], ["C", "8f", 0.1894, 0.3497, 0.1964], ["C", "8f", 0.2175, 0.3646, 0.8423], ["O", "8f", 0.091, 0.1083, 0.904], ["O", "8f", 0.1099, 0.2685, 0.5482], ["O", "8f", 0.13, 0.4467, 0.872], ["O", "8f", 0.1594, 0.1214, 0.1987], ["N", "8f", 0.0009, 0.3172, 0.9155], ["N", "8f", -0.0059, 0.4144, 0.9157], ["H", "8f", 0.0846, 0.3058, 0.1571], ["H", "8f", 0.1631, 0.4293, 0.1885], ["H", "8f", 0.2169, 0.328, 0.2925]], "relaxed_in": "r²SCAN+rVV10", "starting_structure": "a measured one from the Crystallography Open Database"}, "ground_state": {"method": "r²SCAN+rVV10", "program": "dft", "energy_above_hull_meV_per_atom": 446, "magnetic_order": "none"}, "notes_on_the_results": {"notes": ["By Löwdin's projections, N1's p orbital along the axis of Vzz holds 1.02 electrons, and the two across it 1.21 each on average; N2's p orbital along the axis of Vzz holds 0.81 electrons, and the two across it 1.35 each on average. These counts move charge from anions to cations, so they compare only between sites with like neighbours, and to about 0.03 electron. In our tests such counts followed large changes of a gradient, but not always those of about 10%.", "Where the asymmetry is near 1, Vzz's sign and axis say little."]}, "run_times": {"this_property": ["r²SCAN+rVV10 single point with electric field gradients (56 atoms, 75 k-points): 24 s on 16 vCPUs (AMD EPYC).", "r²SCAN+rVV10 single point (56 atoms, 75 k-points): 37 s on 16 vCPUs (AMD EPYC).", "Together these used 16 vCPU-minutes."]}}